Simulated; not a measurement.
{"formula": "RbLiBr2", "space_group": "Cmcm", "property": "quasiparticle band gap", "method": {"name": "G₀W₀ from r²SCAN, without phonons or spin–orbit coupling, but for the values that name the coupling", "program": "dft", "known_error": "In our tests on 11 crystals to which it gave over 7 eV, G₀W₀ from r²SCAN missed the measured band gap by 0.45 eV on average and by up to 0.9, and was too wide in all five oxides and too narrow in three of four fluorides."}, "notes": ["For the gap with spin–orbit coupling, each band edge is moved as the coupling moves it in r²SCAN.", "Excitons absorb light below this gap: in our calculations on halides by 0.1 eV in a network with a narrow gap, as in PbI₂, and by 0.5 to 2.3 eV where the gap is wide or the complexes are separate, as in NaCl, LiF and Cs₂TiBr₆.", "The DFT code gives the quasiparticle levels, and our own scripts extrapolate them in plane waves and k-points and interpolate them onto a denser mesh of k-points.", "Coordinates of k are in the reciprocal axes of the conventional cell."], "caution": "Some of these results are doubtful; see the notes after them.", "values": {"band_gap_eV": 7.33, "gap_type": "direct, or nearly so", "valence_top_at": "Γ", "conduction_bottom_at": "Γ", "least_direct_gap_eV": 7.33, "numerical_error_eV": 0.06, "quasiparticle_weight_at_valence_top": 0.82, "quasiparticle_weight_at_conduction_bottom": 0.87, "gap_between_the_same_states_in_r²SCAN_eV": 5.07, "gap_between_the_same_states_with_bare_exchange_eV": 11.9, "band_gap_with_spin_orbit_eV": 7.23, "least_direct_gap_with_spin_orbit_eV": 7.23}, "structure": {"cell": {"a": 4.334, "b": 15.041, "c": 7.524}, "sites": [["Rb", "4c", 0, 0.3733, 0.25], ["Li", "4c", 0, 0.1083, 0.25], ["Br", "4a", 0, 0, 0], ["Br", "4c", 0, 0.6962, 0.25]], "relaxed_in": "r²SCAN+rVV10", "starting_structure": "a measured one from the Crystallography Open Database"}, "ground_state": {"method": "r²SCAN+rVV10", "program": "dft", "energy_above_hull_meV_per_atom": 1, "band_gap_eV": 4.97, "magnetic_order": "none"}, "notes_on_the_results": {"notes": ["G₀W₀ starts from r²SCAN without rVV10, whose gap on this structure is 5.07 eV.", "Other k-points, in another valley or along a flat band, lie so near an edge in energy that whether the gap is direct is too close to tell. Taken at face value, the valence band is 0.02 eV lower at the zone-boundary point k = (0, 1, 0) than at Γ.", "On 36 k-points, with the screening and the empty bands cut off at 100 eV, G₀W₀'s gap is an unconverged 7.01 eV. Extrapolating the mesh, from 12 and 36 points, changes that by −0.01 eV. Extrapolating the basis, by runs with harder PAW files and cutoffs of up to 260 eV on a coarser mesh, and by a remainder that is fitted to higher cutoffs in small cells, changes it by +0.33 eV. The numerical error is about ±0.06 eV, mostly from the basis."]}, "run_times": {"this_property": ["G₀W₀@r²SCAN quasiparticle energies with their ground state, 4 runs (8 atoms): from 7 s (4 k-points, 583 bands, 100 eV screening cutoff) to 36 s (4 k-points, 1,226 bands, 165 eV screening cutoff) on 4 vCPUs (Intel Xeon), summing to 75 s.", "G₀W₀@r²SCAN quasiparticle energies with their ground state, 2 runs (8 atoms): 15 s (36 k-points, 583 bands, 100 eV screening cutoff) and 69 s (4 k-points, 2,380 bands, 260 eV screening cutoff) on 16 vCPUs.", "r²SCAN+rVV10 single point with band energies (8 atoms, 48 k-points, bands at 10 k-points): 10 s on 4 vCPUs (Intel Xeon).", "r²SCAN single point, 2 runs (8 atoms): 7 s (48 k-points) and 9 s (160 k-points) on 4 vCPUs (AMD EPYC).", "r²SCAN single point with band energies, 2 runs (8 atoms, 48 k-points): 7 s (bands at 4 k-points) and 12 s (bands at 71 k-points) on 4 vCPUs (AMD EPYC).", "r²SCAN+SOC single point with band energies (8 atoms, 48 k-points, with a search for the band edges over many further k-points): 7 s on 16 vCPUs (AMD EPYC).", "Together these used 32 vCPU-minutes."]}}